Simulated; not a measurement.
{"series": "Competing phases: rutile TiO₂ with n times 2 Al for Ti and 1 Mo for Ti, in the lowest arrangement found, stress-free", "what_changes": "the share", "about": "These values are gathered from the members' own records, and the series may have further members that aren't given here. A pair of members is compared in the methods that have both. The methods disagree on it if two put it in opposite orders, each by more than any stated margin, and it's otherwise too close to tell if one is within that margin. Signs are counted likewise. A percentage is null where the mean size is within the margin. Agreement between methods doesn't show that they're right.", "quantities": [{"quantity": "the anatase phase's energy over the rutile one's, in meV per formula unit", "methods_and_checks": [{"for": ["n = 0"], "about": "DFT in VASP at 0 K, in small ordered cells, from structures that the learned potential PET-MAD proposed. Each functional has its own relaxations, but for HSE06, which is on the r²SCAN+rVV10 structures. Of the checks against measurements that bear on such cells, r²SCAN+rVV10 passed none and missed 1, as the members' records say. Every method here puts undoped anatase, brookite and α-PbO₂-type TiO₂ below rutile, though all three are measured to lie above it."}, {"for": ["n = 1 in 16 formula units, Ti₁₃Al₂MoO₃₂", "n = 1 in 8 formula units, Ti₅Al₂MoO₁₆"], "about": "DFT in VASP at 0 K, in small ordered cells, from structures that the learned potential PET-MAD proposed. Each functional has its own relaxations, but for HSE06, which is on the r²SCAN+rVV10 structures. Of the checks against measurements that bear on such cells, r²SCAN+rVV10 passed none and missed 1, as the members' records say. A doped cell is one arrangement in one shape of cell, either of which can decide the sign of a change. Every method here puts undoped anatase, brookite and α-PbO₂-type TiO₂ below rutile, though all three are measured to lie above it."}], "members": [{"member": "n = 0", "r²SCAN+rVV10": -4.3, "PBEsol": -62.8, "LDA": -34.6, "HSE06": -91.3}, {"member": "n = 1 in 16 formula units, Ti₁₃Al₂MoO₃₂", "r²SCAN+rVV10": 28.3, "PBEsol": -26.6, "LDA": 2.7, "HSE06": -57.6}, {"member": "n = 1 in 8 formula units, Ti₅Al₂MoO₁₆", "note": "As the cell repeats, its added Al and Mo atoms form an endless network of sites under 4.7 Å apart, with the arrangement that is lowest in r²SCAN+rVV10. As the cell repeats, its added Al and Mo atoms form endless rows of sites under 4.7 Å apart, with the arrangement that is lowest in PBEsol and the LDA. The rutile cell ends in another form in r²SCAN+rVV10 than in PBEsol and the LDA, so their values are for different structures, in which some distances differ by about 1.7 Å or more, even at one volume.", "r²SCAN+rVV10": 15.8, "PBEsol": -35.9, "LDA": -5.9, "HSE06": -62.2}], "agreement": {"margin": 1.5, "all methods": {"on_each_member's_sign": {"agree": 1, "disagree": 2}, "on_each_pair's_order": {"agree": 3, "disagree": 0}}, "PBEsol against r²SCAN+rVV10": {"on_each_member's_sign": {"agree": 1, "disagree": 2}, "on_each_pair's_order": {"agree": 3, "disagree": 0}, "mean_difference": -55.0, "mean_absolute_difference_as_percent_of_the_mean_size": 341.1, "mean_absolute_difference_in_changes_between_members_as_percent_of_their_mean_size": 20.9}, "LDA against r²SCAN+rVV10": {"on_each_member's_sign": {"agree": 2, "disagree": 1}, "on_each_pair's_order": {"agree": 3, "disagree": 0}, "mean_difference": -25.9, "mean_absolute_difference_as_percent_of_the_mean_size": 160.3, "mean_absolute_difference_in_changes_between_members_as_percent_of_their_mean_size": 26.4}, "HSE06 against r²SCAN+rVV10": {"on_each_member's_sign": {"agree": 1, "disagree": 2}, "on_each_pair's_order": {"agree": 3, "disagree": 0}, "mean_difference": -83.6, "mean_absolute_difference_as_percent_of_the_mean_size": 518.4, "mean_absolute_difference_in_changes_between_members_as_percent_of_their_mean_size": 27.6}}}, {"quantity": "the α-PbO₂-type phase's energy over the rutile one's, in meV per formula unit", "methods_and_checks": [{"for": ["n = 0"], "about": "DFT in VASP at 0 K, in small ordered cells, from structures that the learned potential PET-MAD proposed. Each functional has its own relaxations, but for HSE06, which is on the r²SCAN+rVV10 structures. Of the checks against measurements that bear on such cells, r²SCAN+rVV10 passed none and missed 1, as the members' records say. Every method here puts undoped anatase, brookite and α-PbO₂-type TiO₂ below rutile, though all three are measured to lie above it."}, {"for": ["n = 1 in 16 formula units, Ti₁₃Al₂MoO₃₂", "n = 1 in 8 formula units, Ti₅Al₂MoO₁₆"], "about": "DFT in VASP at 0 K, in small ordered cells, from structures that the learned potential PET-MAD proposed. Each functional has its own relaxations, but for HSE06, which is on the r²SCAN+rVV10 structures. Of the checks against measurements that bear on such cells, r²SCAN+rVV10 passed none and missed 1, as the members' records say. A doped cell is one arrangement in one shape of cell, either of which can decide the sign of a change. Every method here puts undoped anatase, brookite and α-PbO₂-type TiO₂ below rutile, though all three are measured to lie above it."}], "members": [{"member": "n = 0", "r²SCAN+rVV10": -26.6, "PBEsol": -22.4, "LDA": -28.5, "HSE06": -6.2}, {"member": "n = 1 in 16 formula units, Ti₁₃Al₂MoO₃₂", "r²SCAN+rVV10": -15.2, "PBEsol": -9.7, "LDA": -14.4, "HSE06": 2.6}, {"member": "n = 1 in 8 formula units, Ti₅Al₂MoO₁₆", "note": "As the cell repeats, its added Al and Mo atoms form an endless network of sites under 4.7 Å apart, with the arrangement that is lowest in r²SCAN+rVV10. As the cell repeats, its added Al and Mo atoms form endless rows of sites under 4.7 Å apart, with the arrangement that is lowest in PBEsol and the LDA. The rutile cell ends in another form in r²SCAN+rVV10 than in PBEsol and the LDA, so their values are for different structures, in which some distances differ by about 1.7 Å or more, even at one volume.", "r²SCAN+rVV10": -50.3, "PBEsol": -43.4, "LDA": -46.3, "HSE06": -28.5}], "agreement": {"margin": 1.5, "all methods": {"on_each_member's_sign": {"agree": 2, "disagree": 1}, "on_each_pair's_order": {"agree": 3, "disagree": 0}}, "PBEsol against r²SCAN+rVV10": {"on_each_member's_sign": {"agree": 3, "disagree": 0}, "on_each_pair's_order": {"agree": 3, "disagree": 0}, "mean_difference": 5.53, "mean_absolute_difference_as_percent_of_the_mean_size": 18.0, "mean_absolute_difference_in_changes_between_members_as_percent_of_their_mean_size": 7.7}, "LDA against r²SCAN+rVV10": {"on_each_member's_sign": {"agree": 3, "disagree": 0}, "on_each_pair's_order": {"agree": 3, "disagree": 0}, "mean_difference": 0.967, "mean_absolute_difference_as_percent_of_the_mean_size": 7.3, "mean_absolute_difference_in_changes_between_members_as_percent_of_their_mean_size": 16.8}, "HSE06 against r²SCAN+rVV10": {"on_each_member's_sign": {"agree": 2, "disagree": 1}, "on_each_pair's_order": {"agree": 3, "disagree": 0}, "mean_difference": 20.0, "mean_absolute_difference_as_percent_of_the_mean_size": 65.1, "mean_absolute_difference_in_changes_between_members_as_percent_of_their_mean_size": 11.4}}}]}